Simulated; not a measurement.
{"formula": "Ca3Pt8As", "space_group": "R3m", "property": "plasma frequency and Fermi velocity", "method": {"name": "r²SCAN", "program": "The DFT code and BoltzTraP2 26.3.1", "known_error": "In our tests on 28 metals, its plasma frequencies missed the measured ones by 13% in the median and were mostly too high, most of all in the magnets Fe and FeSn, at 1.7 and 2.6 times the measured."}, "notes": ["BoltzTraP2 interpolated the bands from 290 irreducible k-points. The sums over the Fermi surface are at 300 K, without spin–orbit coupling. The plasma frequency is Drude's, unscreened. All electrons are taken to have one mean free path λ, which isn't calculated. Correlations that make electrons heavier are left out."], "values": {"plasma_frequency_eV": 2.92, "rms_fermi_velocity_1e5_m_per_s": 3.78, "resistivity_times_mean_free_path_1e-16_ohm_m2": 22.8, "lowest_plasma_frequency_eV": 2.7, "highest_plasma_frequency_eV": 3.02, "resistivity_times_mean_free_path_along_best_axis_1e-16_ohm_m2": 21.2, "resistivity_times_mean_free_path_along_worst_axis_1e-16_ohm_m2": 26.9}, "structure": {"cell": {"a": 5.431, "c": 26.601}, "sites": [["Ca", "3a", 0, 0, 0], ["Ca", "3a", 0, 0, 0.133], ["Ca", "3a", 0, 0, 0.5221], ["Pt", "3a", 0, 0, 0.3175], ["Pt", "3a", 0, 0, 0.8218], ["Pt", "9b", 0.1615, 0.8385, 0.4061], ["Pt", "9b", 0.1673, 0.8327, 0.9026], ["As", "3a", 0, 0, 0.6704]], "relaxed_in": "r²SCAN", "starting_structure": "a calculated one from the Alexandria database"}, "ground_state": {"method": "r²SCAN", "program": "dft", "energy_above_hull_meV_per_atom": 65, "magnetic_order": "none"}, "notes_on_the_results": {"notes": ["The plasma frequency is 3.02 eV in the ab plane and 2.70 along c, with a root mean square of 2.92. On their own k-mesh, these sums have 0.43 states per eV and atom at the Fermi level.", "The resistivity times λ is 21.2 × 10⁻¹⁶ Ω m² in the ab plane and 26.9 along c, with a harmonic mean of 22.8."]}, "run_times": {"this_property": ["r²SCAN single point with band energies (12 atoms, 196 k-points, bands at 48 k-points): 33 s on 4 vCPUs (AMD EPYC).", "r²SCAN single point with band energies, 4 runs (12 atoms, 196 k-points): from 18 s (bands at 98 k-points) to 49 s (bands at 320 k-points) on 16 vCPUs (AMD EPYC), summing to 2.3 min.", "BoltzTraP2, band interpolation and Boltzmann transport, 3 runs (12 atoms, 7 bands): from 3 s (48 irreducible k-points) to 5 s (290 irreducible k-points) on 4 vCPUs (AMD EPYC), summing to 12 s.", "Together these used 40 vCPU-minutes."]}}